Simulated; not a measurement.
{"formula": "TiNbCP", "space_group": "P6_3mc", "property": "optical response and colour of a metal", "method": {"name": "r²SCAN", "program": "dft", "known_error": "In our tests on 21 metals, its reflectance near 633 nm missed the measured one by 4 percentage points in the median, but by 19 to 28 in copper, TiN and AuAl₂, and in an earlier test by 38 in VN."}, "notes": ["The spectrum is that of independent particles, without local fields or spin–orbit coupling. The free electrons' damping isn't calculated, but taken as 0.1 eV. The transitions between bands are smeared by 0.1 eV, and their lifetimes, which would smooth peaks and dips, are left out.", "A reflectance is a flat surface's at normal incidence, and the colour is that of its mirror reflection in daylight. They and ε are means over polarisations. The film is free-standing and has that mean ε, and the sunlight is AM1.5G. The sphere is far smaller than the wavelength, and a value for a range is a mean over photon energy. The dip is the lowest clear local minimum from 390 to 750 nm, and its place is only rough.", "The lowest plasmon is taken as the first energy at which ε₁ rises through zero with an ε₂ under 2, or under 5 if that zero is sharp. The strongest peak of energy loss can lie far higher. Over 8 eV ε₁ often grazes zero, so the plasmon can be many eV wide, and another zero could have counted. Its energy hasn't been tested against measurement."], "values": {"unscreened_plasma_energy_of_free_electrons_eV": 2.73, "polarisation_of_plasmon_and_onset": "none, as they are those of the mean ε", "lowest_plasmon_eV": 21.26, "interband_onset_eV": null, "reflectance_percent": {"450 nm": 47, "550 nm": 49, "633 nm": 49, "650 nm": 50}, "permittivity_at_633_nm": {"ε1": 3.5, "ε2": 19}, "dip_in_reflectance": {"wavelength_nm": 420, "reflectance_percent": 46}, "interband_ε2": {"0.5 eV": 61, "0.75 eV": 49, "1 eV": 41, "1.25 eV": 32, "1.5 eV": 27, "2 eV": 19, "3 eV": 15, "5 eV": 10}, "colour_CIELAB": {"L*": 76, "a*": -2, "b*": 3, "C*": 3}, "sunlight_absorbed_by_an_opaque_piece_percent": 45, "daylight_through_a_10_nm_film_percent": 24, "width_of_hyperbolic_range_eV": 0.0, "absorption_of_a_small_sphere_in_water_um2_per_um3": {"400 to 700 nm": 13, "700 to 1350 nm": 4.9}, "mean_interband_ε2_from_800_to_2500_nm": 40}, "structure": {"cell": {"a": 3.242, "c": 11.496}, "sites": [["Ti", "2b", "1/3", "2/3", 0], ["Nb", "2b", "1/3", "2/3", 0.2976], ["C", "2a", 0, 0, 0.4043], ["P", "2b", "1/3", "2/3", 0.6476]], "relaxed_in": "r²SCAN", "starting_structure": "a calculated one from the Open Quantum Materials Database"}, "ground_state": {"method": "r²SCAN", "program": "dft", "energy_above_hull_meV_per_atom": 0, "magnetic_order": "none"}, "notes_on_the_results": {"notes": ["The free electrons' plasma energy is 2.73 eV (2.7 across c and 2.8 along c). The mean ε₁ first rises through zero at 0.37 eV, but with an ε₂ of 86 that is too damped to count as a plasmon. The lowest zero that is sharp, or has little loss, is the plasmon at 21.26 eV.", "The mean ε₂ of the transitions between bands is already over 1 at 0.3 eV, the lowest energy that is looked at, so no onset is given. A clear window, in which it stays under 1 just above the plasmon, is looked for only where the plasmon lies under 5 eV.", "At 633 nm, by axis, ε is 5.1 + 15i across c and 0.29 + 27i along c. Depending on the polarisation, it reflects 45% across c and 58% along c, a contrast of 14 points by the unrounded values.", "The absorption of a small sphere of it in water has no strong, clear peak between 0.5 and 5 eV, but rises to 45 μm² per μm³ by 5 eV. The sphere's plasmon needs ε₁ near −3.5 and a small ε₂.", "From 2.00 eV to 3.71 eV, ε₁ is negative for one polarisation and positive for another, and that is the widest of several such stretches. But to count as hyperbolic it has to be larger in size than ε₂ in both, and no such range is 0.05 eV wide. Within that stretch it comes nearest at 3.33 eV, where ε is 5.5 + 19i across c and −4.1 + 15i along c."]}, "run_times": {"this_property": ["r²SCAN single point with independent-particle optics (8 atoms, 676 k-points, 54 empty bands): 22 min on 4 vCPUs (AMD EPYC)."]}}